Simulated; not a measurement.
{"formula": "CdInNpBr6", "space_group": "P-31c", "property": "electric field gradients and quadrupole couplings", "method": {"name": "r²SCAN+U (U = 1 eV on Np)", "program": "dft", "known_error": "In our tests on 74 crystals, none a known magnet or with a U, 83 quadrupole couplings lay typically 10% from the measured ones, but small ones can be far off, and in four salts with nearly degenerate d orbitals Fe's Mössbauer splittings were mostly 1.6 to 3 times too large."}, "notes": ["The gradients are for atoms at rest. Vzz is the tensor's principal value of largest size. A coupling is the size of eQVzz/h, for the isotope's tabulated quadrupole moment Q (Stone, IAEA, INDC(NDS)-0833, 2021).", "Spin–orbit coupling is left out, which can move the gradients at and beside In and Np. In our tests it moved some heavy elements' by next to nothing, and Bi's in Bi₂Se₃ by over half.", "The gradients are those of the magnetic state, whose order, uneven filling of the orbitals or slight distortion can give a site a gradient or an asymmetry that the structure's symmetry forbids. Where it makes a site's atoms differ, the largest is given. An NQR line leaves out the hyperfine field of that order, which would split it.", "The remaining notes are on the crystal's structure and ground state.", "The ground state's moments on neptunium are the spins alone, without the orbital moments that spin–orbit coupling brings. The real moments on neptunium, and their order, may be quite different, or they may vanish.", "With spin–orbit coupling a gap in r²SCAN+U is usually too narrow, so it needn't be nearer the real one than the gap without.", "r²SCAN+U can choose the wrong magnetic order, or give one to a crystal that really has none."], "caution": "The crystal's structure or ground state is in some doubt; see the notes after the results.", "structure": {"cell": {"a": 7.397, "c": 14.047}, "sites": [["Cd", "2c", "1/3", "2/3", 0.25], ["In", "2b", 0, 0, 0], ["Np", "2d", "2/3", "1/3", 0.25], ["Br", "12i", 0.0132, 0.3714, 0.1352]], "relaxed_in": "r²SCAN+U (U = 1 eV on Np)", "starting_structure": "a calculated one from the Alexandria database"}, "values": {"sites": {"Cd": {"Vzz_1e21_V_per_m2": -0.062, "asymmetry": 0.0}, "In": {"Vzz_1e21_V_per_m2": -0.4, "asymmetry": 0.0, "isotope": "115In", "quadrupole_coupling_size_MHz": 7.51, "highest_NQR_line_MHz": 1.25}, "Np": {"Vzz_1e21_V_per_m2": null}, "Br": {"Vzz_1e21_V_per_m2": -12.9, "asymmetry": 0.72, "Vzz_axis": "at 87° to its shortest bond (to Cd)", "isotope": "79Br", "quadrupole_coupling_size_MHz": 96.2, "highest_NQR_line_MHz": 52.1}}}, "ground_state": {"method": "r²SCAN+U", "program": "dft", "energy_above_hull_meV_per_atom": 48, "magnetic_order": "ferromagnetic", "kind_of_order_is_decided_in_this_method": false}, "notes_on_the_results": {"notes": ["In 10²¹ V/m², Vzz comes out as +9.23 (asymmetry 0.00) at Np. That isn't given as a value, since the f shell may be partly filled, and this calculation can't be relied on for which of its orbitals are filled.", "By Löwdin's projections, Br's p orbital along the axis of Vzz holds 1.89 electrons, and the two across it 1.78 each on average. These counts move charge from anions to cations, so they compare only between sites with like neighbours, and to about 0.03 electron. In our tests an imbalance of under 0.2 electron followed the gradient poorly.", "The remaining notes are on the crystal's structure and ground state.", "The magnetic order is undecided, since the lowest states are too close to rank with confidence. The spins lie 7.4 Å or more apart and hardly couple, so they would be paramagnetic at all but the lowest temperatures.", "The gap depends on the order: in r²SCAN+U and on the same k-points, another state, with opposed spins and no net moment, has a gap that is 0.13 eV wider.", "The electrons with a U may settle in several states, and this is the lowest that a search found in this cell."]}, "run_times": {"this_property": ["r²SCAN+U single point with electric field gradients (18 atoms, 75 k-points, spin-polarised): 33 s on 16 vCPUs (Intel Xeon).", "r²SCAN+U single point (18 atoms, 75 k-points, spin-polarised): 21 s on 16 vCPUs (AMD EPYC).", "Together these used 14 vCPU-minutes."]}}